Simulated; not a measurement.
{"formula": "Dy2NiMnO6", "space_group": "P2_1/c", "property": "orbital make-up of the electronic states", "method": {"name": "r²SCAN+U (U = 2.4 eV on Ni and 1.7 eV on Mn), with Löwdin's projections of the states", "program": "our DFT code", "known_error": "In our tests on eleven compounds of Cr to Ni, VASP's U, which acts on other orbitals than our DFT code's, gave the d states 1 to 9 points more of the valence edge, in one made the lowest empty state another band's, and moved the d states' centre up by up to 0.4 eV and the anion's p down by up to 0.6 in the five where those were compared, while another choice of orbitals often changes a share by 10 to 60% of itself."}, "notes": ["Our DFT code projects the states on free atoms' orbitals, made orthogonal by Löwdin's method, and our own script averages over energy, so counts and shares are approximate.", "A shell's centre is the mean energy of the middle 80% of its filled states, over all its element's atoms, and its marks are the means around their 10% and 90% points. Its count includes its share of the bonds, so a formally empty shell has one too.", "What a shell has below the lowest energy that is counted, as in the 2s bands of N, O and F, is left out, so its count can be short.", "Energies are from the valence-band top, and states are counted down to −12 eV. A shell may have gaps between its marks, so its centre is a mean and needn't be a level. Weight in a distant band can pull a mark far out, and the centre too.", "The U lowers the filled states of the shell that it acts on and raises the empty ones, so these figures depend on its size.", "The shares of the highest filled and the lowest empty state are means over any states that are degenerate with them. Those within 0.3 eV can differ, since a flatter band nearby can outweigh that state.", "The rest of the states lies in shells that aren't named, such as most elements' outer s, or in no orbital, as between the atoms. Most metals' empty p shells aren't projected on, so their neighbours' counts and shares take in part of that weight.", "The d shell of Dy is wide enough to take in part of the neighbours' states, so its weight in the filled states can be too high.", "The remaining notes are on the crystal's structure and ground state.", "Dy is calculated as trivalent, with its 4f electrons held in the core, so their moment and levels are left out. Its PAW file is pslibrary's, regenerated with an added f projector that was set by agreement with VASP.", "In our tests on oxides, the gap in r²SCAN with a U missed measured ones by 0.5 eV on average, and was about as often too wide as too narrow.", "r²SCAN+U can choose the wrong magnetic order, or give one to a crystal that really has none."], "values": {"filled_shells": {"Dy 5d": {"electrons_per_atom": 1.2, "centre_eV": -3.29, "lower_mark_eV": -5.4, "upper_mark_eV": -1.3}, "Ni 3d": {"electrons_per_atom": 8.2, "centre_eV": -2.79, "lower_mark_eV": -5.3, "upper_mark_eV": -0.8}, "Mn 3d": {"electrons_per_atom": 4.8, "centre_eV": -4.01, "lower_mark_eV": -5.8, "upper_mark_eV": -1.3}, "O 2p": {"electrons_per_atom": 5.0, "centre_eV": -2.7, "lower_mark_eV": -5.2, "upper_mark_eV": -0.8}}, "shares_within_0.3_eV_of_the_valence_band_top_percent": {"O 2p": 72, "Ni 3d": 20, "Mn 3d": 3, "Dy 5d": 2, "the rest": 3}, "shares_within_0.3_eV_of_the_conduction_band_bottom_percent": {"Mn 3d": 49, "O 2p": 37, "Dy 5d": 4, "Ni 3d": 1, "the rest": 9}, "shares_of_the_highest_filled_state_percent": {"O 2p": 73, "Ni 3d": 23, "Dy 5d": 1, "the rest": 3}, "shares_of_the_lowest_empty_state_percent": {"Mn 3d": 50, "O 2p": 34, "Dy 5d": 4, "Ni 3d": 1, "the rest": 12}, "other_spins_edge_below_the_valence_band_top_eV": 0.41, "other_spins_edge_above_the_conduction_band_bottom_eV": 0.81, "top_and_bottom_have_opposite_spins": false}, "structure": {"cell": {"a": 5.211, "b": 5.541, "c": 9.083, "beta": 124.54}, "sites": [["Dy", "4e", 0.2296, 0.0717, 0.749], ["Ni", "2a", 0, 0, 0], ["Mn", "2d", 0.5, 0, 0.5], ["O", "4e", 0.1512, 0.1872, 0.4487], ["O", "4e", 0.2614, 0.7082, 0.444], ["O", "4e", 0.364, 0.0342, 0.2581]], "relaxed_in": "r²SCAN+U (U = 2.4 eV on Ni and 1.7 eV on Mn)", "starting_structure": "a calculated one from the Open Quantum Materials Database"}, "ground_state": {"method": "r²SCAN+U", "program": "our DFT code", "energy_above_hull_meV_per_atom": 0, "magnetic_order_without_4f_moments": "ferromagnetic"}, "run_times": {"this_property": ["Our DFT code, r²SCAN+U single point with density of states (20 atoms, 100 k-points, 880-point k-mesh for the density of states, spin-polarised): 81 s on 16 vCPUs (AMD EPYC)."]}}